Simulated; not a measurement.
{"formula": "ScTiIr2", "space_group": "P4/mmm", "property": "electric field gradients and quadrupole couplings", "method": {"name": "r²SCAN", "program": "dft", "known_error": "These runs use's own PAW data, which differ from the ground state's."}, "notes": ["The gradients are for atoms at rest. Vzz is the tensor's principal value of largest size. A coupling is the size of eQVzz/h, for the isotope's tabulated quadrupole moment Q (Stone, IAEA, INDC(NDS)-0833, 2021).", "Spin–orbit coupling is left out, which can move the gradients at and beside Ir. In our tests it moved some heavy elements' by next to nothing, and Bi's in Bi₂Se₃ by over half."], "caution": "Some of these results are doubtful; see the notes after them.", "values": {"sites": {"Sc": {"Vzz_1e21_V_per_m2": 1.66, "asymmetry": 0.0, "isotope": "45Sc", "quadrupole_coupling_size_MHz": 8.84, "highest_NQR_line_MHz": 1.89}, "Ti": {"Vzz_1e21_V_per_m2": -0.1, "asymmetry": 0.0, "isotope": "49Ti", "quadrupole_coupling_size_MHz": 0.603, "highest_NQR_line_MHz": 0.129}, "Ir": {"Vzz_1e21_V_per_m2": -10.6, "asymmetry": 0.93, "Vzz_axis": "along c (towards a neighbouring Ir)", "isotope": "191Ir", "quadrupole_coupling_size_MHz": 209, "highest_NQR_line_MHz": 119}}}, "structure": {"cell": {"a": 4.551, "c": 3.038}, "sites": [["Sc", "1a", 0, 0, 0], ["Ti", "1c", 0.5, 0.5, 0], ["Ir", "2e", 0, 0.5, 0.5]], "relaxed_in": "r²SCAN", "starting_structure": "a calculated one from the Alexandria database"}, "ground_state": {"method": "r²SCAN", "program": "dft", "energy_above_hull_meV_per_atom": 74, "magnetic_order": "none"}, "notes_on_the_results": {"notes": ["By Löwdin's projections in the DFT code, Ir's d orbitals hold 8.07 electrons, and dxy + dx²−y² − (dxz + dyz)/2 − dz² is +0.07, with z along the axis of Vzz. These counts move charge from anions to cations, so they compare only between sites with like neighbours, and to about 0.03 electron. A positive imbalance makes Vzz more positive, but uneven p orbitals, which aren't counted, often outweigh it.", "The gradient at Ir is less sure than the known error says.", "At Sc and Ti, a coarser mesh of k-points may change the gradient by up to a quarter, or by 0.04 × 10²¹ V/m² where it is small.", "Where the asymmetry is near 1, Vzz's sign and axis say little.", "The remaining notes are on the crystal's structure and ground state.", "Another structure of this formula, one from Alexandria in space group P4/mmm too but with its atoms arranged differently, lies 61 meV per atom below the crystal."]}, "run_times": {"this_property": ["r²SCAN single point with electric field gradients (4 atoms, 16,200 k-points): 32 s on 4 vCPUs (AMD EPYC).", "r²SCAN single point with electric field gradients on a coarser k-mesh as a check (4 atoms, 6,084 k-points): 51 s on 4 vCPUs (Intel Xeon).", "r²SCAN single point (4 atoms, 3,328 k-points): 19 s on 4 vCPUs (AMD EPYC).", "Together these used 6.8 vCPU-minutes."]}}